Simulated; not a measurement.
{"material": "amorphous Ge₁₆As₉Si₇Se₆₈", "nominal_atomic_percent": {"As": 9.0, "Ge": 16.0, "Se": 68.0, "Si": 7.0}, "how_its_cells_were_made": "A learned potential (a NEP) cooled 6 melts of about 100 atoms (starting temperature 1200 K) at 0.7 K/ps, under 0.3 GPa, and another, PET-MAD, annealed them. VASP, in r²SCAN+rVV10 without spin, then relaxed each glass's atoms and volume at 0 K. The melts were cooled under a load, which was chosen to bring six trial glasses near their measured densities. So fast a quench leaves more disorder than a real glass has, and the composition may really crystallise or unmix.", "cell": "Number 2 of 6. One cell's values scatter about the glass's.", "atoms_in_the_cell": {"As": 10, "Ge": 16, "Se": 69, "Si": 7}, "structure": {"method": "A learned potential's quench, last relaxed in r²SCAN+rVV10 by our DFT code.", "cubic_cell_side_angstrom": 14.698, "positions_angstrom": {"As": [[9.48, 11.47, 1.11], [10.16, 14.58, 10.9], [13.54, 5.61, 9.21], [10.28, 1.12, 6.14], [11.52, 12.06, 4.68], [7.75, 9.93, 0.2], [2.51, 9.9, 0.22], [0.39, 6.22, 4.78], [11.84, 7.38, 9.32], [3.7, 0.12, 2.49]], "Ge": [[2.44, 14.09, 11.08], [3.01, 10.43, 6.74], [2.69, 6.94, 1.56], [5.01, 5.63, 11.09], [4.91, 12.99, 8.67], [0.66, 1.94, 9.35], [8.11, 13.66, 3.56], [5.34, 5.38, 3.66], [8.37, 5.85, 3.92], [7.33, 0.27, 6.91], [6.37, 9.65, 8.12], [2.35, 3.42, 2.97], [0.53, 8.13, 8.31], [5.8, 12.9, 0.83], [11.91, 5.31, 0.26], [11.5, 6.04, 3.89]], "Se": [[0.79, 3.84, 4.7], [8.5, 8.92, 7.5], [12.93, 11.65, 13.68], [7.53, 14.46, 1.42], [10.08, 0.27, 3.84], [1.18, 14.36, 9.1], [4.11, 14.37, 0.14], [1.82, 9.83, 4.76], [12.78, 8.36, 13.3], [3.92, 12.27, 10.71], [12.83, 10.06, 4.58], [4.95, 9.1, 6.33], [13.04, 6.3, 2.11], [4.6, 3.13, 3.67], [6.99, 11.87, 8.59], [6.34, 11.5, 13.7], [8.42, 11.3, 3.3], [0.08, 12.86, 6.24], [10.29, 12.15, 10.79], [10.06, 4.15, 3.91], [9.46, 2.8, 0.76], [0.02, 12.27, 2.49], [6.12, 3.86, 9.93], [5.15, 11.74, 2.84], [2.91, 12.59, 3.02], [9.08, 9.41, 12.94], [3.98, 7.46, 9.99], [13.3, 6.03, 13.15], [11.72, 2.7, 9.17], [6.85, 6.17, 12.49], [9.8, 7.71, 4.11], [0.48, 2.52, 11.64], [6.97, 5.79, 1.99], [5.65, 9.04, 10.3], [14.01, 11.42, 10.38], [0.51, 6.91, 10.38], [12.51, 0.06, 11.42], [9.45, 13.98, 7.44], [0.94, 8.53, 1.51], [10.41, 6.06, 7.85], [9.37, 3.29, 11.7], [13.05, 8.92, 7.88], [1.1, 13.59, 12.98], [11.07, 9.67, 1.4], [11.77, 2.94, 0.35], [1.53, 9.72, 12.69], [2.57, 3.31, 8.89], [2.08, 4.72, 1.0], [6.33, 13.81, 5.11], [8.43, 6.87, 8.72], [3.58, 6.96, 3.77], [6.68, 5.7, 5.58], [12.91, 5.91, 5.77], [12.66, 13.41, 3.0], [1.59, 1.25, 2.32], [9.2, 14.48, 13.15], [6.49, 2.54, 13.59], [1.96, 9.97, 8.8], [5.7, 0.54, 8.63], [1.5, 6.43, 6.93], [3.94, 1.13, 11.67], [3.31, 4.7, 12.45], [8.23, 2.4, 6.37], [4.04, 8.03, 14.63], [12.45, 12.93, 6.73], [12.3, 4.42, 10.86], [9.81, 6.3, 14.63], [13.61, 2.48, 7.82], [3.53, 12.75, 6.73]], "Si": [[0.2, 11.55, 12.47], [10.67, 8.4, 14.23], [12.39, 12.49, 11.58], [7.21, 3.96, 11.95], [8.71, 1.97, 13.46], [2.67, 2.96, 11.15], [0.04, 11.28, 4.58]]}}, "density": {"method": "The volume that VASP's r²SCAN+rVV10 gave after the learned potential's quench.", "known_error": "It was about 4% under the measured density in 32 chalcogenide glasses and films.", "g_per_cm3": 3.95}, "thermal_conductivity": {"method": "Calculated by the harmonic theory of Allen and Feldman, in r²SCAN+rVV10 without spin, by our plane-wave PAW DFT code. That relaxed the cell's atoms again at its volume, to 0.003 eV/Å, and found its force constants by perturbation theory, at 300 eV and Γ. They were interpolated to 4×4×4 wavevectors, with the long-ranged forces of the Born charges. A mode's diffusivity sums its couplings to the others by the heat flux, and we gave that sum's delta function a Gaussian's standard deviation of 0.4 meV, which is four spacings of the lower half of the modes. The modes have Bose–Einstein statistics, and the structure is frozen at every temperature. Anharmonicity, the long free paths of sound waves, any electrons' heat and a film's interfaces are left out.", "known_error": "It usually reads low, and it failed its check on changes. For about 35 chalcogenide glasses and films at room temperature, it gave a median of about 0.75 of the measured value, and 0.6 to 1.15 for eight in ten. Most bulk selenides read about 0.7, as did Ge₂Sb₂Te₅, the best-measured film, while one laboratory's films and two Te-rich glasses mostly read high. It followed the changes among bulk Ge–Ga–Se glasses, but among like tellurides it did worse than assuming none. Other temperatures are unchecked, and many such glasses soften or crystallise below 600 K.", "at_300_k_w_per_m_k": 0.135, "along_x_y_and_z_at_300_k_w_per_m_k": [0.171, 0.138, 0.0941], "by_temperature_w_per_m_k": {"100 K": 0.122, "150 K": 0.129, "200 K": 0.132, "250 K": 0.134, "300 K": 0.135, "400 K": 0.136, "500 K": 0.136, "600 K": 0.136}}, "dielectric_response": {"method": "Perturbation theory in r²SCAN+rVV10 by our DFT code, on one shifted k-point, with the ions' part from the harmonic modes at Γ. One soft mode can dominate that part in a cell.", "known_error": "These weren't checked against measurements, and defect levels in a quenched cell's gap can inflate them. In 99 chalcogenide cells the electronic constant was a median 6% above that of a method in VASP, and the static one 9%.", "electronic_dielectric_constant": 5.96, "static_dielectric_constant": 7.82, "mean_born_charges_e": {"As": 1.38, "Ge": 2.39, "Se": -0.98, "Si": 2.22}}, "run_times": ["r²SCAN+rVV10 relaxation, perturbation theory with a field and Allen–Feldman sums in our DFT code (102 atoms): 1,217 s on 16 vCPUs (AMD EPYC)."]}